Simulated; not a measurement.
{"material": "amorphous SiO₂/largely crystalline HfO₂ with an oxide layer of 50% Ce and 50% Zr", "family": "dipole layers between amorphous silica and largely crystalline hafnia", "design": {"dopant": "Ce", "codopant": "Zr", "share": 50}, "added_cations_1e14_per_cm2": {"Ce": 3.63, "Zr": 3.63}, "method": "Learned potentials made this structure. NEP89 quenched the two films, and PET-MAD relaxed them, and then, with every mass set to 25 u, melted the middle of the stack at 5000 K, held it at 3200 K for 4.5 ps, cooled it to 1400 K in 9 ps and then to 100 K, and relaxed it. r²SCAN at 500 eV (PAW, Γ point, dipole correction) then relaxed it for up to 12 steps, towards 0.12 eV/Å. Atoms tagged 0 stayed where the potentials put them, and those tagged 2 moved as one body. The undoped stacks' and crystalline oxides' values were calculated beforehand in the DFT code, with the same PAW files. A threshold shift is the vacuum step of a blank, which is the same stack with a layer of HfO₂, less this stack's.", "check_against_measurements": "This method missed its check: for six elements, differences between mean shifts were 0.32 V off, where 0.25 was allowed and predicting no change gives 0.44. That supports a large change's direction, and not its size. The other quantities are unchecked. No measured shift was compared for Ce. No measured shift was compared for Zr.", "limits": "There is no silicon channel, gate metal or fixed charge, and the layer was put at the interface by hand. The potentials have no explicit long-range electrostatics. PET-MAD's energies favour large dipoles more than r²SCAN's do, so it probably exaggerates differences between layers. The slab's free faces can set its gap. The melt's height is fixed by an assumed volume for each oxide, which the added thickness mostly repeats.", "note": "This is one small glass. Its step scatters from glass to glass by 0.6 to 1.2 V, depending on the layer, so only the mean of many is a prediction. A state's shares are as the DFT code divides it among the atoms, and another division would give other shares.", "zero_of_the_shifts": "The blank only adds HfO₂ to HfO₂, which should shift nothing, yet its vacuum step lies 0.26 ± 0.05 V from that of the stack with no layer, for an unknown cause. So the zero of these shifts is unsure by about that much, and those from the blank were mostly more negative than the measured ones.", "threshold_shift_of_all_cells_V": {"mean": -0.404, "standard_error": 0.06, "cells": 124, "mean_from_the_stack_with_no_layer": -0.144}, "r2SCAN": {"vacuum_step_hafnia_less_silica_eV": -1.334, "slab_gap_eV": 1.534, "highest_filled_state_shares": {"O": 0.93, "Si": 0.0, "Hf": 0.04, "Zr": 0.02, "Ce": 0.01}, "lowest_empty_state_shares": {"O": 0.03, "Si": 0.0, "Hf": 0.0, "Zr": 0.0, "Ce": 0.97}, "threshold_shift_V": 0.039, "largest_force_left_eV_per_angstrom": 0.495, "dopants": {"Ce": {"effective_coordination_number": 3.74, "oxygen_bond_angstrom": 2.114, "share_of_its_oxygens_on_Si": 0.47, "share_of_its_oxygens_on_Hf": 0.27}, "Zr": {"effective_coordination_number": 5.27, "oxygen_bond_angstrom": 2.074, "share_of_its_oxygens_on_Si": 0.45, "share_of_its_oxygens_on_Hf": 0.35}}, "Si_O_Si_bridges": 41, "oxygens_on_one_Si": 14, "O_O_bonds": 0}, "structure_from_the_learned_potentials": {"cell_angstrom": [10.5, 10.5, 29.0], "elements": "O O Si O O O O Si O O O Si O O O Si O Si Si O O O O O O O Si O Si Si O O O Si O O Si O Si O Si O O O O Si O O Si O Si O O O O Si O O Si O O Si Si O O Si Si O Si Si O O O O Hf O O O O O O O O O Hf Hf O Hf Hf O O Hf O Hf O O O Hf O Hf Hf O O O O O O Hf Hf O O O Hf Hf O O Hf O Hf O O Hf O O O Hf O O O O Hf Hf O Hf O O O Hf O O O O Hf Hf Zr O Ce O O O O Ce O O O Zr Ce Ce O Zr O O O O O O Zr O", "tags": "100010011000011001001011001001101010111110011001111100111000010011110011221211122212221211122112112121212221221112121211222212211112221121112121111111111111111111111111", "positions_angstrom": [[6.52, 8.991, 9.807], [10.329, 9.98, 5.377], [3.38, 1.358, 6.08], [6.757, 5.049, 8.274], [2.718, 2.608, 13.618], [6.169, 8.656, 5.577], [4.841, 9.188, 7.759], [3.893, 8.667, 11.792], [8.561, 1.319, 11.826], [3.032, 5.545, 5.152], [8.821, 7.913, 5.453], [7.364, 7.682, 6.12], [7.902, 3.769, 6.305], [8.941, 7.631, 9.962], [3.322, 2.007, 10.362], [0.332, 0.782, 6.196], [10.494, 8.426, 7.485], [4.246, 2.047, 9.051], [10.331, 9.633, 8.575], [9.469, 2.91, 8.301], [8.828, 5.075, 9.808], [4.723, 3.605, 8.901], [5.496, 5.329, 10.587], [5.429, 0.895, 9.222], [10.488, 4.592, 6.597], [1.016, 7.548, 5.186], [9.952, 3.925, 9.515], [3.54, 8.05, 5.814], [9.413, 3.357, 6.741], [5.89, 6.18, 11.893], [0.731, 9.412, 9.892], [0.295, 0.471, 7.799], [10.294, 3.338, 10.986], [10.304, 8.426, 5.855], [4.194, 9.659, 13.058], [1.853, 0.997, 5.76], [1.062, 9.408, 11.475], [5.872, 5.397, 13.265], [6.669, 1.863, 14.416], [8.285, 3.834, 12.572], [1.553, 0.741, 16.199], [9.912, 2.078, 5.873], [6.963, 6.157, 5.817], [6.937, 3.127, 10.378], [0.829, 4.663, 9.061], [3.625, 4.202, 5.918], [1.872, 6.428, 7.318], [2.296, 8.373, 11.771], [7.893, 8.536, 9.102], [4.109, 9.514, 10.407], [6.06, 4.264, 9.537], [5.895, 0.527, 14.869], [3.558, 1.579, 7.687], [3.666, 2.724, 5.229], [8.268, 1.486, 14.512], [5.219, 9.78, 9.236], [0.776, 2.535, 18.464], [4.324, 0.111, 5.613], [2.386, 6.914, 5.834], [5.187, 4.408, 6.286], [7.48, 7.823, 7.72], [8.792, 6.309, 10.876], [4.714, 9.126, 6.158], [2.556, 3.998, 7.142], [1.3, 0.417, 12.095], [9.901, 4.18, 12.353], [7.523, 2.56, 11.807], [3.505, 7.784, 15.488], [6.7, 4.818, 6.663], [1.29, 4.928, 7.553], [10.327, 8.991, 12.424], [8.76, 9.872, 8.867], [6.09, 5.709, 23.784], [0.84, 8.463, 22.023], [2.691, 3.31, 18.225], [0.832, 5.735, 21.832], [9.913, 5.824, 11.991], [2.379, 4.798, 16.86], [4.548, 4.704, 18.114], [4.344, 8.465, 22.011], [4.343, 0.49, 21.826], [6.091, 0.459, 23.779], [5.961, 5.977, 16.171], [2.588, 5.71, 23.778], [9.593, 9.583, 22.321], [7.839, 1.746, 23.416], [8.656, 9.453, 14.06], [7.839, 6.995, 23.413], [0.873, 0.916, 19.708], [2.675, 1.872, 19.907], [7.77, 7.426, 18.228], [4.34, 1.748, 23.41], [4.339, 3.213, 22.021], [4.376, 0.793, 19.683], [6.084, 4.543, 20.171], [9.59, 8.148, 23.848], [6.127, 1.886, 19.946], [7.87, 0.786, 19.718], [6.088, 8.15, 23.835], [4.289, 5.955, 19.712], [4.34, 7.0, 23.405], [5.992, 7.091, 19.93], [6.088, 2.9, 23.845], [6.073, 8.892, 16.36], [0.836, 3.21, 22.02], [9.587, 5.706, 23.784], [7.846, 8.46, 22.023], [9.477, 8.492, 18.475], [9.585, 4.33, 22.313], [9.587, 2.898, 23.841], [7.757, 4.656, 18.166], [9.459, 4.586, 20.275], [7.767, 5.998, 19.709], [2.587, 4.331, 22.313], [9.729, 9.882, 19.983], [2.594, 8.149, 23.834], [2.637, 8.649, 18.569], [9.594, 0.457, 23.792], [9.494, 3.47, 18.642], [2.608, 7.149, 19.973], [2.588, 2.899, 23.84], [2.593, 9.582, 22.309], [7.846, 0.484, 21.835], [4.341, 5.735, 21.828], [2.533, 4.6, 19.951], [0.838, 1.746, 23.412], [2.595, 0.458, 23.777], [7.811, 9.932, 18.186], [0.343, 0.5, 15.108], [6.122, 9.831, 20.133], [6.142, 3.332, 18.487], [6.09, 4.331, 22.315], [7.837, 3.206, 22.021], [0.837, 6.997, 23.412], [4.324, 9.879, 18.233], [1.327, 0.02, 17.732], [7.838, 5.734, 21.831], [0.787, 6.059, 19.65], [9.558, 8.732, 16.447], [2.494, 9.86, 20.15], [0.836, 0.488, 21.831], [0.868, 7.729, 18.252], [6.097, 9.582, 22.31], [6.028, 8.563, 18.453], [1.861, 4.078, 14.934], [0.134, 5.043, 18.116], [7.185, 5.057, 14.89], [7.879, 2.142, 18.101], [4.422, 2.184, 18.088], [6.253, 2.19, 12.822], [0.225, 3.715, 13.611], [7.934, 10.061, 15.916], [1.022, 6.059, 14.768], [9.544, 1.89, 20.063], [8.672, 6.494, 14.683], [9.762, 0.447, 13.286], [10.353, 7.61, 14.497], [3.421, 1.372, 12.37], [1.935, 2.34, 16.295], [4.451, 9.462, 15.18], [6.389, 3.071, 15.438], [4.842, 7.405, 11.915], [3.574, 4.906, 14.615], [2.898, 0.029, 15.629], [7.426, 6.638, 11.648], [4.224, 7.353, 18.088], [3.977, 5.974, 16.224], [9.543, 7.093, 19.984]]}, "structure_after_r2SCAN": {"cell_angstrom": [10.5, 10.5, 29.0], "elements": "O O Si O O O O Si O O O Si O O O Si O Si Si O O O O O O O Si O Si Si O O O Si O O Si O Si O Si O O O O Si O O Si O Si O O O O Si O O Si O O Si Si O O Si Si O Si Si O O O O Hf O O O O O O O O O Hf Hf O Hf Hf O O Hf O Hf O O O Hf O Hf Hf O O O O O O Hf Hf O O O Hf Hf O O Hf O Hf O O Hf O O O Hf O O O O Hf Hf O Hf O O O Hf O O O O Hf Hf Zr O Ce O O O O Ce O O O Zr Ce Ce O Zr O O O O O O Zr O", "tags": "100010011000011001001011001001101010111110011001111100111000010011110011221211122212221211122112112121212221221112121211222212211112221121112121111111111111111111111111", "positions_angstrom": [[6.514, 9.0, 9.809], [10.329, 9.98, 5.377], [3.38, 1.358, 6.08], [6.757, 5.049, 8.274], [2.658, 2.989, 13.355], [6.169, 8.656, 5.577], [4.841, 9.188, 7.759], [3.859, 8.69, 11.807], [8.228, 1.411, 11.746], [3.032, 5.545, 5.152], [8.821, 7.913, 5.453], [7.364, 7.682, 6.12], [7.902, 3.769, 6.305], [8.919, 7.656, 9.975], [3.384, 1.934, 10.407], [0.332, 0.782, 6.196], [10.494, 8.426, 7.485], [4.256, 2.042, 9.057], [10.331, 9.633, 8.575], [9.469, 2.91, 8.301], [8.81, 5.108, 9.746], [4.723, 3.605, 8.901], [5.345, 5.399, 10.55], [5.433, 0.882, 9.217], [10.488, 4.592, 6.597], [1.016, 7.548, 5.186], [9.922, 3.942, 9.49], [3.54, 8.05, 5.814], [9.413, 3.357, 6.741], [5.787, 6.161, 11.905], [0.766, 9.404, 9.856], [0.295, 0.471, 7.799], [10.157, 3.328, 10.967], [10.304, 8.426, 5.855], [4.188, 9.69, 13.049], [1.853, 0.997, 5.76], [1.006, 9.474, 11.443], [5.848, 5.323, 13.249], [6.267, 2.1, 14.445], [8.082, 3.915, 12.545], [1.248, 0.869, 15.756], [9.912, 2.078, 5.873], [6.963, 6.157, 5.817], [6.809, 3.219, 10.377], [0.823, 4.653, 9.065], [3.625, 4.202, 5.918], [1.872, 6.428, 7.318], [2.235, 8.484, 11.843], [7.881, 8.554, 9.097], [4.082, 9.45, 10.377], [5.984, 4.347, 9.527], [5.464, 0.78, 14.902], [3.558, 1.579, 7.687], [3.666, 2.724, 5.229], [7.858, 1.739, 14.488], [5.208, 9.772, 9.238], [0.485, 2.401, 18.038], [4.324, 0.111, 5.613], [2.386, 6.914, 5.834], [5.187, 4.408, 6.286], [7.48, 7.823, 7.72], [8.699, 6.314, 10.831], [4.714, 9.126, 6.158], [2.556, 3.998, 7.142], [1.141, 0.513, 12.012], [9.687, 4.166, 12.3], [7.245, 2.681, 11.835], [2.877, 8.095, 15.672], [6.7, 4.818, 6.663], [1.29, 4.928, 7.553], [10.198, 9.078, 12.301], [8.764, 9.883, 8.876], [5.758, 5.526, 23.259], [0.508, 8.28, 21.498], [2.374, 3.23, 17.793], [0.5, 5.553, 21.307], [9.777, 5.812, 11.987], [2.149, 4.893, 16.528], [4.284, 4.634, 17.616], [4.012, 8.282, 21.487], [4.011, 0.307, 21.302], [5.759, 0.276, 23.254], [5.625, 6.208, 15.845], [2.256, 5.528, 23.253], [9.261, 9.4, 21.796], [7.507, 1.563, 22.891], [8.33, 9.686, 13.729], [7.507, 6.812, 22.889], [0.595, 0.766, 19.222], [2.374, 1.756, 19.456], [7.499, 7.236, 17.704], [4.008, 1.565, 22.885], [4.007, 3.031, 21.496], [4.028, 0.632, 19.135], [5.812, 4.364, 19.62], [9.258, 7.965, 23.323], [5.781, 1.729, 19.344], [7.526, 0.675, 19.244], [5.756, 7.968, 23.31], [4.022, 5.826, 19.248], [4.008, 6.817, 22.88], [5.762, 6.931, 19.488], [5.756, 2.717, 23.32], [5.886, 8.873, 15.915], [0.504, 3.028, 21.496], [9.255, 5.523, 23.259], [7.514, 8.277, 21.498], [9.161, 8.346, 18.066], [9.253, 4.147, 21.789], [9.255, 2.715, 23.316], [7.461, 4.509, 17.548], [9.09, 4.38, 19.737], [7.469, 5.79, 19.197], [2.255, 4.148, 21.789], [9.45, 9.721, 19.527], [2.262, 7.967, 23.31], [2.323, 8.486, 17.924], [9.262, 0.275, 23.268], [9.178, 3.281, 18.106], [2.281, 6.983, 19.379], [2.256, 2.716, 23.316], [2.261, 9.4, 21.785], [7.514, 0.301, 21.311], [4.009, 5.552, 21.303], [2.225, 4.462, 19.493], [0.506, 1.564, 22.888], [2.263, 0.276, 23.252], [7.497, 9.746, 17.831], [-0.1, 0.68, 14.863], [5.684, 9.67, 19.615], [5.8, 3.176, 17.83], [5.758, 4.148, 21.79], [7.505, 3.024, 21.496], [0.505, 6.814, 22.887], [4.02, 9.84, 17.503], [1.149, 0.009, 17.196], [7.506, 5.551, 21.307], [0.494, 5.912, 19.124], [9.318, 8.867, 16.098], [2.233, 9.714, 19.558], [0.504, 0.305, 21.307], [0.52, 7.604, 17.744], [5.765, 9.4, 21.785], [5.792, 8.388, 17.987], [1.554, 4.275, 14.643], [-0.186, 4.866, 17.592], [7.145, 5.227, 14.989], [7.581, 1.926, 17.533], [4.035, 2.075, 17.574], [5.936, 2.388, 12.828], [-0.071, 3.541, 13.546], [7.657, 10.232, 15.623], [0.387, 6.008, 14.621], [9.215, 1.721, 19.538], [8.196, 6.889, 14.425], [9.531, 0.574, 13.013], [10.033, 7.746, 14.274], [3.258, 1.41, 12.461], [1.624, 2.465, 15.897], [4.13, 9.66, 15.213], [5.925, 3.263, 15.521], [4.742, 7.388, 12.009], [3.052, 5.48, 14.156], [2.504, 0.321, 14.88], [7.304, 6.627, 11.544], [4.024, 7.291, 17.754], [3.656, 6.13, 15.885], [9.236, 6.902, 19.515]]}, "run_times": ["melt and quench of 2 cells with the learned potential PET-MAD, 64 runs (168 atoms): 3,961 to 6,236 s each on 4 vCPUs (AMD EPYC, Intel Xeon).", "r²SCAN relaxation, 126 runs (168 atoms): 419 to 7,261 s each on 16 vCPUs (AMD EPYC, Intel Xeon).", "HSE06 single point, 4 runs (168 atoms): 572 to 2,660 s each on 16 vCPUs (AMD EPYC, Intel Xeon).", "r²SCAN relaxation, with no result as it passed its time limit: 21,604 s on 16 vCPUs (AMD EPYC)."]}